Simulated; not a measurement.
{"formula": "Pb2As3O6Cl", "space_group": "Pnma", "property": "lattice thermal conductivity", "of": {"temperature_K": 600}, "method": {"name": "the phonons' Boltzmann equation with three-phonon, four-phonon and isotope scattering, and wave-like tunnelling between branches, on forces from r²SCAN+rVV10", "program": "The DFT code, phono3py 4.13 and FourPhonon 1.3, with our own scripts for the force constants", "known_error": "In our tests near 300 K, some in PBEsol, crystals that were too anharmonic for this method or had imaginary modes came out at 0.3 to 4 times the measured value."}, "notes": ["An element's sites are numbered in the order in which the structure lists them.", "Wavevectors q are in the reciprocal axes of the conventional cell.", "The vibrations are calculated without spin–orbit coupling, which can shift them with such heavy atoms.", "The remaining notes are on the crystal's structure and ground state.", "The gap in r²SCAN+rVV10 is typically 20 to 30% too narrow, by our tests.", "With spin–orbit coupling a gap in r²SCAN+rVV10 is usually too narrow, so it needn't be nearer the real one than the gap without."], "caution": "Some of these results are doubtful; see the notes after them.", "values": {"conductivity_W_per_m_K": null}, "structure": {"cell": {"a": 19.363, "b": 5.364, "c": 8.104}, "sites": [["Pb", "4c", 0.0583, 0.25, 0.1083], ["Pb", "4c", 0.358, 0.25, 0.3295], ["As", "4c", 0.0425, 0.25, 0.6769], ["As", "4c", 0.1794, 0.25, 0.4573], ["As", "4c", 0.3317, 0.25, 0.7527], ["O", "4c", 0.138, 0.25, 0.6526], ["O", "4c", 0.3952, 0.25, 0.6], ["O", "8d", 0.0448, 0.0081, 0.8233], ["O", "8d", 0.127, 0.0018, 0.3724], ["Cl", "4c", 0.2147, 0.25, 0.0431]], "relaxed_in": "r²SCAN+rVV10", "starting_structure": "a measured one from the Crystallography Open Database"}, "ground_state": {"method": "r²SCAN+rVV10", "program": "dft", "energy_above_hull_meV_per_atom": 0, "magnetic_order": "none"}, "notes_on_the_results": {"notes": ["The conductivity isn't settled, since at 600 K the calculated widths of its phonons are on average 11.5% of their frequencies, and we trust this perturbation theory only up to 8%. The fitted force constants give no imaginary phonon.", "Much of the heat would pass by tunnelling between modes, which this method overestimates in a crystal of weakly bound layers, chains or molecules. The solution itself came to 0.67 W/(m K), as a mean over directions. That and the figures below may be far off, and count as no values. In our tests, crystals that were too anharmonic mostly came out at 0.4 to 0.9 times their measured conductivities, but CuI at 4 times. The force constants were fitted to the forces in 36 randomly displaced supercells, with Born charges found by perturbation theory with r²SCAN.", "By direction, the solution came to 0.34 W/(m K) along a, 1.09 along b and 0.59 along c. The lowest isn't settled, since much of it is tunnelling between modes, which this method overestimates across weakly bound layers or chains.", "The heat capacity is 2.23 MJ/(m³ K). In displacements as large as classical thermal motion's, the cubic forces are 21% of the harmonic ones. The strongest bonds set that figure, which says little of a loosely held atom. Over all the modes, most of which carry little heat, the phonons' widths are on average 11.5% of their frequencies. Four-phonon collisions make 26% of the scattering of those that carry the heat.", "Half of the heat is carried by phonons below 50 cm⁻¹, and nine tenths below 553, in a spectrum that reaches 786 and whose widest gap runs from 424 to 472. Half is carried by free paths of over 1.1 nm, in modes that hold 3.1% of the heat capacity. Half is carried by phonons that are faster than 1.4 km/s, and half by those that live longer than 0.92 ps. These medians follow whichever modes still carry the heat, so more scattering can raise them.", "By frequency, in steps of 100 cm⁻¹ from zero, the shares of the heat are 63, 12, 8, 3, 2, 5 and 6%, with 1% above 700. By branch, counted from the lowest at each wavevector, the first 6 carry 12, 13, 4, 6, 3 and 2%, and the other 138 together 60%.", "These are the 8 modes with the largest shares of the heat on this mesh of 105 wavevectors, each with its number of equivalent wavevectors, its frequency, speed and lifetime, and their joint share: branch 2 at q = (1/3, 0, 1/5), ×4, 14 cm⁻¹, 1.5 km/s, 8.0 ps, 2.2%; branch 1 at q = (1/3, 1/7, 1/5), ×8, 19 cm⁻¹, 1.5 km/s, 4.3 ps, 2.1%; branch 2 at q = (1/3, 1/7, 0), ×4, 17 cm⁻¹, 1.8 km/s, 4.5 ps, 2.0%; branch 1 at q = (0, 0, 1/5), ×2, 10 cm⁻¹, 1.6 km/s, 11 ps, 2.0%; branch 2 at q = (0, 1/7, 0), ×2, 16 cm⁻¹, 1.8 km/s, 6.8 ps, 2.0%; branch 8 at q = (0, 1/7, 1/5), ×4, 38 cm⁻¹, 2.4 km/s, 2.3 ps, 1.7%; branch 2 at q = (0, 0, 1/5), ×2, 13 cm⁻¹, 1.6 km/s, 8.7 ps, 1.7%; branch 8 at q = (0, 1/7, 0), ×2, 36 cm⁻¹, 3.0 km/s, 2.0 ps, 1.6%. The modes nearest Γ also stand for the longer waves that the mesh misses, so their shares, and those of the lowest frequencies, depend on the mesh. The four-phonon rates are sampled at random, so the lifetime and share of a mode that is scattered mostly that way can be far off.", "It would be 16% higher without four-phonon scattering, the same with one isotope of each element, and 1% lower by relaxation times, which treat every collision as resisting the flow. Tunnelling between modes gives 63% of it, or 0.42 W/(m K), which is left out of the shares of the heat above. Our own correction for the longest sound waves, which phono3py's mesh samples poorly, gives 4% of the conductivity. In grains of 100 nm, whose walls scatter every phonon, it is 0.66 W/(m K), or 99% as much. That includes 0.42 W/(m K) of tunnelling, which was calculated again with the walls' scattering added to the modes' widths. Of the heat in those grains, tunnelling aside, half is carried below 56 cm⁻¹ and nine tenths below 557, and the lowest three branches carry 27%. Tunnelling isn't calculated again for the mean values without four-phonon scattering and with one isotope of each element, but is held at 0.42 W/(m K).", "By the fitted force constants, the lowest optical mode at Γ is 12 cm⁻¹, moving the atoms mostly along b, with 74% of its kinetic energy on Pb (40% on Pb1 and 34% on Pb2) and 18% on As; and the lowest mode of the waves that double the cell, at q = (1/2, 0, 0), is 8 cm⁻¹, moving the atoms mostly along c, with 53% of its kinetic energy on Pb (32% on Pb2 and 21% on Pb1), 30% on As (10% on As3) and 13% on O. Under 40 cm⁻¹ the fit can be off by tens of cm⁻¹, and can hide a weak instability. A mode can be low because its atoms are heavy, so these shares needn't show which atom is held most loosely.", "At 600 K its phonons are strongly damped. Heat then also shifts their frequencies, which is left out, and can change the value by a third or more.", "In its harmonic spectrum, by frozen waves, a mode at Γ or on the zone's boundary is too soft, beside the calculation's noise, to be sure of its frequency or that it's real.", "The remaining notes are on the crystal's structure and ground state.", "The ground state's band edges weren't searched for again with spin–orbit coupling, so its gap with that may be too wide."]}, "run_times": {"this_property": ["Drawing of randomly displaced supercells: 4 s on 4 vCPUs (Intel Xeon).", "r²SCAN+rVV10 single point, 40 runs: from 17 s (144 atoms, 2 k-points) to 1.9 min (192 atoms, 2 k-points) on 16 vCPUs, summing to 33 min.", "r²SCAN DFPT permittivity and Born charges with their ground state (48 atoms, 12 k-points, further k-points of its own for the field's response): 77 s on 16 vCPUs (Intel Xeon).", "phono3py and FourPhonon, phonon Boltzmann transport with three-phonon scattering and randomly sampled four-phonon processes, after a fit of force constants to given forces (48 atoms, 105 three-phonon q-points): 13 min on 16 vCPUs (AMD EPYC).", "Together these used 13 vCPU-hours."]}}